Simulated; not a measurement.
{"formula": "Ag3Au5", "space_group": "Cmmm", "property": "optical response and colour of a metal", "method": {"name": "r²SCAN", "program": "dft", "known_error": "In our tests on 21 metals, its reflectance near 633 nm missed the measured one by 4 percentage points in the median, but by 19 to 28 in copper, TiN and AuAl₂, and in an earlier test by 38 in VN."}, "notes": ["The spectrum is that of independent particles, without local fields or spin–orbit coupling. The free electrons' damping isn't calculated, but taken as 0.1 eV. The transitions between bands are smeared by 0.1 eV, and their lifetimes, which would smooth peaks and dips, are left out.", "A reflectance is a flat surface's at normal incidence, and the colour is that of its mirror reflection in daylight. They and ε are means over polarisations. The film is free-standing and has that mean ε, and the sunlight is AM1.5G. The sphere is far smaller than the wavelength, and a value for a range is a mean over photon energy. The dip is the lowest clear local minimum from 390 to 750 nm, and its place is only rough.", "r²SCAN puts the filled d bands of Ag and Au too high, so any transitions from them begin too low, in a true metal by some tenths of an eV.", "The lowest plasmon is taken as the first energy at which ε₁ rises through zero with an ε₂ under 2, or under 5 if that zero is sharp."], "structure": {"cell": {"a": 8.173, "b": 8.263, "c": 4.121}, "sites": [["Ag", "2a", 0, 0, 0], ["Ag", "4h", 0.2491, 0, 0.5], ["Au", "2b", 0.5, 0, 0], ["Au", "4e", 0.25, 0.25, 0], ["Au", "4j", 0, 0.2492, 0.5]], "relaxed_in": "r²SCAN", "starting_structure": "a calculated one from the Alexandria database"}, "values": {"unscreened_plasma_energy_of_free_electrons_eV": 8.04, "least_unscreened_plasma_energy_over_polarisations_eV": 7.96, "polarisation_of_plasmon_and_onset": "none, as they are those of the mean ε", "lowest_plasmon_eV": null, "interband_onset_eV": null, "reflectance_percent": {"450 nm": 38, "550 nm": 84, "633 nm": 93, "650 nm": 93}, "permittivity_at_633_nm": {"ε1": -14, "ε2": 2.2}, "dip_in_reflectance": {"wavelength_nm": 460, "reflectance_percent": 37}, "interband_ε2": {"0.5 eV": 44, "0.75 eV": 18, "1 eV": 9.8, "1.25 eV": 4.8, "1.5 eV": 2.9, "2 eV": 1.3, "3 eV": 7.8, "5 eV": 4.3}, "plasmonic_quality_−ε1/ε2_at_633_nm": 6.4, "colour_CIELAB": {"L*": 92, "a*": 0, "b*": 38, "C*": 38}, "sunlight_absorbed_by_an_opaque_piece_percent": 17, "daylight_through_a_10_nm_film_percent": 64, "width_of_hyperbolic_range_eV": 0.0, "absorption_of_a_small_sphere_in_water_um2_per_um3": {"400 to 700 nm": 35, "700 to 1350 nm": 0.82}, "mean_interband_ε2_from_800_to_2500_nm": 13}, "ground_state": {"method": "r²SCAN", "program": "dft", "energy_above_hull_meV_per_atom": 1, "magnetic_order": "none"}, "notes_on_the_results": {"notes": ["The free electrons' plasma energy is 8.04 eV (8.1 along a, 8.0 along b and 8.0 along c). The mean ε₁ first rises through zero at 5.84 eV, but with an ε₂ of 3.5 that is too damped to count as a plasmon. With such a loss a zero counts only if its width is under a fifth of its energy, and this one's width is more than that energy. The mean ε has no plasmon up to 23 eV.", "Up to 8 eV, the mean ε₂ of the transitions between bands has a local peak of 7.7 at 3.0 eV. It is already over 1 at 0.3 eV, the lowest energy that is looked at, so no onset is given.", "At 633 nm, depending on the polarisation, it reflects 94% along a, 91% along b and 94% along c, a contrast of 3 points.", "Between 0.5 and 5 eV, a small sphere of it in water absorbs with its most prominent peak at 2.42 eV, where its cross-section for each volume is 86 μm² per μm³ and ε is −3.9 + 2.8i for the polarisation that absorbs most. The sphere's plasmon needs ε₁ near −3.5 and a small ε₂.", "From 5.77 eV to 5.89 eV, ε₁ is negative for one polarisation and positive for another. But to count as hyperbolic it has to be larger in size than ε₂ in both, and no such range is 0.05 eV wide. Within that stretch it comes nearest at 5.83 eV, where ε is −0.06 + 3.5i along a, 0.08 + 3.6i along b and −0.04 + 3.5i along c."]}, "run_times": {"this_property": ["r²SCAN single point with independent-particle optics (8 atoms, 448 k-points, 112-point k-mesh for the optics, 120 bands, k·p interpolation between the k-points): 63 s on 4 vCPUs (AMD EPYC)."]}}